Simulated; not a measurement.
{"formula": "ZrCuZn", "space_group": "Immm", "property": "plasma frequency and Fermi velocity", "method": {"name": "r²SCAN", "program": "The DFT code and BoltzTraP2 26.3.1", "known_error": "In our tests on 28 metals, its plasma frequencies missed the measured ones by 13% in the median and were mostly too high, most of all in the magnets Fe and FeSn, at 1.7 and 2.6 times the measured."}, "notes": ["BoltzTraP2 interpolated the bands from 2432 irreducible k-points. The sums over the Fermi surface are at 300 K, without spin–orbit coupling. The plasma frequency is Drude's, unscreened. All electrons are taken to have one mean free path λ, which isn't calculated. Correlations that make electrons heavier are left out."], "caution": "The crystal's structure or ground state is in some doubt; see the notes after the results.", "values": {"plasma_frequency_eV": 4.77, "rms_fermi_velocity_1e5_m_per_s": 5.09, "resistivity_times_mean_free_path_1e-16_ohm_m2": 11.5, "lowest_plasma_frequency_eV": 2.93, "highest_plasma_frequency_eV": 7.1, "resistivity_times_mean_free_path_along_best_axis_1e-16_ohm_m2": 5.48, "resistivity_times_mean_free_path_along_worst_axis_1e-16_ohm_m2": 26.2}, "structure": {"cell": {"a": 4.376, "b": 5.686, "c": 7.62}, "sites": [["Zr", "4g", 0, 0.2536, 0], ["Cu", "4i", 0, 0, 0.3336], ["Zn", "4j", 0.5, 0, 0.168]], "relaxed_in": "r²SCAN", "starting_structure": "a calculated one from the Alexandria database"}, "ground_state": {"method": "r²SCAN", "program": "dft", "energy_above_hull_meV_per_atom": 49, "magnetic_order": "none"}, "notes_on_the_results": {"notes": ["The plasma frequency is 7.10 eV along b, 3.04 along c and 2.93 along a, with a root mean square of 4.77. On their own k-mesh, these sums have 0.53 states per eV and atom at the Fermi level.", "The resistivity times λ is 5.48 × 10⁻¹⁶ Ω m² along b, 24.8 along c and 26.2 along a, with a harmonic mean of 11.5.", "The remaining notes are on the crystal's structure and ground state.", "Another structure of this formula, one from Alexandria in space group P-62m, lies 45 meV per atom below the crystal."]}, "run_times": {"this_property": ["r²SCAN single point with band energies (6 atoms, 576 k-points, bands at 136 k-points): 34 s on 4 vCPUs (Intel Xeon).", "r²SCAN single point with band energies, 7 runs (6 atoms, 576 k-points): from 6 s (bands at 320 k-points) to 22 s (bands at 1,216 k-points) on 16 vCPUs, summing to 89 s.", "BoltzTraP2, band interpolation and Boltzmann transport, 4 runs (6 atoms, 5 bands): from 5 s (136 irreducible k-points) to 34 s (2,432 irreducible k-points) on 4 vCPUs (AMD EPYC), summing to 53 s.", "Together these used 30 vCPU-minutes."]}}